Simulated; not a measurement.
{"formula": "Sc2NiRh3", "space_group": "R-3m", "property": "electric field gradients and quadrupole couplings", "method": {"name": "r²SCAN", "program": "our DFT code", "known_error": "In our tests on 74 crystals, 83 quadrupole couplings of various elements lay typically 10% from the measured ones, and within 25% four times in five, though small ones can be far off."}, "notes": ["The gradients are for atoms at rest. Vzz is the tensor's principal value of largest size. A coupling is the size of eQVzz/h, for the isotope's tabulated quadrupole moment Q (Stone, IAEA, INDC(NDS)-0833, 2021).", "The gradient at Ni is less sure than the known error says. In our repeats of gradients over 0.3 × 10²¹ V/m² that passed our other checks, our DFT code's and VASP's sizes differed by over a quarter at 17 of 48 sites of Ni and 12 of 44 of Ir, against 4% of all others."], "caution": "Some of these results are doubtful; see the notes after them.", "structure": {"cell": {"a": 5.2, "c": 11.877}, "sites": [["Sc", "6c", 0, 0, 0.3724], ["Ni", "3a", 0, 0, 0], ["Rh", "9d", 0.5, 0, 0.5]], "relaxed_in": "r²SCAN", "starting_structure": "a guess, made by putting other elements into a known structure and scaling its cell"}, "values": {"sites": {"Sc": {"Vzz_1e21_V_per_m2": -0.41, "asymmetry": 0.0, "Vzz_axis": "along c (towards a neighbouring Sc)", "isotope": "45Sc", "quadrupole_coupling_size_MHz": 2.17, "highest_NQR_line_MHz": 0.464}, "Ni": {"Vzz_1e21_V_per_m2": -0.92, "asymmetry": 0.0, "isotope": "61Ni", "quadrupole_coupling_size_MHz": 3.6, "highest_NQR_line_MHz": 1.8}, "Rh": {"Vzz_1e21_V_per_m2": -6.46, "asymmetry": 0.61}}}, "ground_state": {"method": "r²SCAN", "program": "our DFT code", "energy_above_hull_meV_per_atom": 53, "magnetic_order": "none"}, "notes_on_the_results": {"notes": ["At Ni and Rh, a coarser mesh of k-points may change the gradient by up to a quarter, or by 0.04 × 10²¹ V/m² where it is small."]}, "run_times": {"this_property": ["Our DFT code, r²SCAN single point with electric field gradients (6 atoms, 17×17×17 k-mesh): 14 s on 16 vCPUs (AMD EPYC).", "Our DFT code, r²SCAN single point with electric field gradients (6 atoms, 13×13×13 k-mesh): 26 s on 4 vCPUs (AMD EPYC).", "Together these used 5.5 vCPU-minutes."]}}